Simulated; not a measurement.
{"formula": "CaMgRhIn3", "space_group": "Pmma", "property": "optical response and colour of a metal", "method": {"name": "r²SCAN", "program": "dft", "known_error": "In our tests on 21 metals, its reflectance near 633 nm missed the measured one by 4 percentage points in the median, but by 19 to 28 in copper, TiN and AuAl₂, and in an earlier test by 38 in VN."}, "notes": ["The spectrum is that of independent particles, without local fields or spin–orbit coupling. The free electrons' damping isn't calculated, but taken as 0.1 eV. The transitions between bands are smeared by 0.1 eV, and their lifetimes, which would smooth peaks and dips, are left out.", "A reflectance is a flat surface's at normal incidence, and the colour is that of its mirror reflection in daylight. They and ε are means over polarisations. The film is free-standing and has that mean ε, and the sunlight is AM1.5G. The sphere is far smaller than the wavelength, and a value for a range is a mean over photon energy.", "The lowest plasmon is taken as the first energy at which ε₁ rises through zero with an ε₂ under 2, or under 5 if that zero is sharp. The strongest peak of energy loss can lie far higher. Over 8 eV ε₁ often grazes zero, so the plasmon can be many eV wide, and another zero could have counted. Its energy hasn't been tested against measurement."], "structure": {"cell": {"a": 8.848, "b": 4.008, "c": 7.545}, "sites": [["Ca", "2e", 0.25, 0, 0.4039], ["Mg", "2a", 0, 0, 0], ["Rh", "2e", 0.25, 0, 0.8075], ["In", "2f", 0.25, 0.5, 0.0619], ["In", "4j", 0.0575, 0.5, 0.6917]], "relaxed_in": "r²SCAN", "starting_structure": "a guess, made by putting other elements into another crystal's structure, and relaxing or resizing it with learned potentials"}, "values": {"unscreened_plasma_energy_of_free_electrons_eV": 3.89, "least_unscreened_plasma_energy_over_polarisations_eV": 3.18, "polarisation_of_plasmon_and_onset": "along b", "lowest_plasmon_eV": 12.41, "interband_onset_eV": null, "reflectance_percent": {"450 nm": 59, "550 nm": 61, "633 nm": 60, "650 nm": 60}, "permittivity_at_633_nm": {"ε1": -0.67, "ε2": 29}, "interband_ε2": {"0.5 eV": 47, "0.75 eV": 20, "1 eV": 23, "1.25 eV": 22, "1.5 eV": 31, "2 eV": 29, "3 eV": 15, "5 eV": 5.9}, "plasmonic_quality_−ε1/ε2_at_633_nm": 0.02, "colour_CIELAB": {"L*": 82, "a*": 1, "b*": 1, "C*": 1}, "sunlight_absorbed_by_an_opaque_piece_percent": 41, "daylight_through_a_10_nm_film_percent": 18, "width_of_hyperbolic_range_eV": 0.0, "absorption_of_a_small_sphere_in_water_um2_per_um3": {"400 to 700 nm": 13, "700 to 1350 nm": 4.6}, "mean_interband_ε2_from_800_to_2500_nm": 25}, "ground_state": {"method": "r²SCAN", "program": "dft", "energy_above_hull_meV_per_atom": 5, "magnetic_order": "none"}, "notes_on_the_results": {"notes": ["The free electrons' plasma energy is 3.89 eV (3.2 along a, 4.9 along b and 3.4 along c). The plasmon is given for light polarised along b, where the crystal conducts best. That polarisation's ε₁ first rises through zero at 1.17 eV, but with an ε₂ of 17 that is too damped to count as a plasmon. The lowest zero that is sharp, or has little loss, is the plasmon at 12.41 eV.", "Up to 8 eV, the mean ε₂ of the transitions between bands has a local peak of 31 at 1.6 eV. For light polarised along b, the ε₂ of the transitions between bands is already over 1 at 0.3 eV, the lowest energy that is looked at, so no onset is given. A clear window, in which it stays under 1 just above the plasmon, is looked for only where the plasmon lies under 5 eV.", "At 633 nm, by axis, ε is 0.77 + 30i along a, −0.24 + 30i along b and −2.5 + 27i along c.", "The absorption of a small sphere of it in water has no strong, clear peak between 0.5 and 5 eV, but rises to 89 μm² per μm³ by 5 eV. The sphere's plasmon needs ε₁ near −3.5 and a small ε₂.", "From 0.77 eV to 1.16 eV, ε₁ is negative for one polarisation and positive for another, and that is the widest of several such stretches. But to count as hyperbolic it has to be larger in size than ε₂ in both, and no such range is 0.05 eV wide. Within that stretch it comes nearest at 0.85 eV, where ε is −5.9 + 21i along a, −11 + 24i along b and 9.3 + 20i along c."]}, "run_times": {"this_property": ["r²SCAN single point with independent-particle optics (12 atoms, 216 k-points, 108-point k-mesh for the optics, 174 bands, k·p interpolation between the k-points): 3.0 min on 4 vCPUs (AMD EPYC)."]}}